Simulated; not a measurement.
{"formula": "AlNbO4", "space_group": "C2/m", "property": "electronic permittivity and Born charges", "method": {"name": "HSE06 perturbation theory, with the ions held, on the structure from r²SCAN", "program": "dft", "known_error": "In our tests of HSE06 on 19 crystals without moments, the electronic permittivity was typically 2% from the measured one, and at worst 35% too low."}, "notes": ["The indices and the reflectance, at normal incidence, hold well below the gap and above the vibrations, and the polarisability is by Clausius and Mossotti's relation. A single permittivity is a mean over directions, and the single index and the reflectance follow from the mean electronic permittivity. The principal indices are listed lowest first, and the birefringence is their spread.", "Tensors have x along a and y in the plane of a and b, and a Born tensor is that of the atom at its site's listed position, with a row for each direction of the field. An element's sites are numbered in the structure's order.", "The structure's stability wasn't tested in HSE06.", "The remaining notes are on the crystal's structure and ground state.", "A crystal with this formula and space group has been made, but this one began from another, predicted structure, and needn't have the same arrangement of atoms.", "In a wide-gap oxide of Ti, V, Nb, Ta, Mo or W, the gap in r²SCAN is typically 0 to 15% below the measured edge of absorption, by our tests."], "caution": "The crystal's structure or ground state is in some doubt; see the notes after the results.", "values": {"electronic_permittivity": 3.65, "refractive_index": 1.91, "principal_refractive_indices": [1.864, 1.924, 1.941], "birefringence": 0.077, "reflectance_below_the_gap": 0.098, "electronic_polarisability_Å3_per_formula_unit": 7.93, "electronic_permittivity_tensor": [[3.61, 0, -0.15], [0, 3.7, 0], [-0.15, 0, 3.64]], "born_charges_e": [{"site": "Al", "mean": 3.5, "tensor": [[3.72, 0, -0.07], [0, 2.97, 0], [-0.18, 0, 3.81]]}, {"site": "Nb", "mean": 5.22, "tensor": [[4.81, 0, -0.36], [0, 6.14, 0], [-0.36, 0, 4.71]]}, {"site": "O1", "mean": -2.34, "tensor": [[-3.74, 0, 0.73], [0, -1.17, 0], [0.7, 0, -2.11]]}, {"site": "O2", "mean": -1.82, "tensor": [[-0.95, 0, -0.01], [0, -0.98, 0], [-0.12, 0, -3.54]]}, {"site": "O3", "mean": -2.45, "tensor": [[-1.27, 0, -0.04], [0, -4.57, 0], [0, 0, -1.52]]}, {"site": "O4", "mean": -2.11, "tensor": [[-2.56, 0, -0.24], [0, -2.4, 0], [-0.05, 0, -1.36]]}]}, "structure": {"cell": {"a": 11.828, "b": 3.769, "c": 6.611, "beta": 105.91}, "sites": [["Al", "4i", 0.0994, 0, 0.1814], ["Nb", "4i", 0.1905, 0, 0.7521], ["O", "4i", 0.0624, 0, 0.8778], ["O", "4i", 0.1291, 0, 0.4748], ["O", "4i", 0.2659, 0, 0.1721], ["O", "4i", 0.3651, 0, 0.8056]], "relaxed_in": "r²SCAN", "starting_structure": "a calculated one from the Materials Project"}, "ground_state": {"method": "r²SCAN", "program": "dft", "energy_above_hull_meV_per_atom": 51, "magnetic_order": "none"}, "notes_on_the_results": {"notes": ["The remaining notes are on the crystal's structure and ground state.", "The crystal lies 51 meV per atom above another structure of this formula, one from the Materials Project in space group C2/m too but with its atoms arranged differently."]}, "run_times": {"this_property": ["HSE06 single point (12 atoms, 16 k-points): 7 s on 16 vCPUs (AMD EPYC).", "HSE06 DFPT permittivity and Born charges with their ground state (12 atoms, 16 k-points): 2.5 min on 16 vCPUs (AMD EPYC).", "HSE06 DFPT permittivity and Born charges with their ground state (12 atoms, 72 k-points, 96-point k-mesh for the field's response in a reduced basis, 160-point k-mesh for the sum of the electric susceptibility, 4×4×4 k-mesh for the exact exchange in that response): 33 min on 32 vCPUs (Intel Xeon).", "Together these used 18 vCPU-hours."]}}